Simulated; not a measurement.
{"formula": "CaSc2In3", "space_group": "P4/mmm", "property": "plasma frequency and Fermi velocity", "method": {"name": "r²SCAN", "program": "The DFT code and BoltzTraP2 26.3.1", "known_error": "In our tests on 28 metals, its plasma frequencies missed the measured ones by 13% in the median and were mostly too high, most of all in the magnets Fe and FeSn, at 1.7 and 2.6 times the measured."}, "notes": ["BoltzTraP2 interpolated the bands from 889 irreducible k-points. The sums over the Fermi surface are at 300 K, without spin–orbit coupling. The plasma frequency is Drude's, unscreened. All electrons are taken to have one mean free path λ, which isn't calculated. Correlations that make electrons heavier are left out."], "caution": "The crystal's structure or ground state is in some doubt; see the notes after the results.", "values": {"plasma_frequency_eV": 3.21, "rms_fermi_velocity_1e5_m_per_s": 3.65, "resistivity_times_mean_free_path_1e-16_ohm_m2": 21.5, "lowest_plasma_frequency_eV": 2.22, "highest_plasma_frequency_eV": 3.6, "resistivity_times_mean_free_path_along_best_axis_1e-16_ohm_m2": 17.7, "resistivity_times_mean_free_path_along_worst_axis_1e-16_ohm_m2": 37.4}, "structure": {"cell": {"a": 3.619, "c": 11.062}, "sites": [["Ca", "1a", 0, 0, 0], ["Sc", "2g", 0, 0, 0.3434], ["In", "1d", 0.5, 0.5, 0.5], ["In", "2h", 0.5, 0.5, 0.1889]], "relaxed_in": "r²SCAN", "starting_structure": "a calculated one from the Alexandria database"}, "ground_state": {"method": "r²SCAN", "program": "dft", "energy_above_hull_meV_per_atom": 42, "magnetic_order": "none"}, "notes_on_the_results": {"notes": ["The plasma frequency is 3.60 eV in the ab plane and 2.22 along c, with a root mean square of 3.21. On their own k-mesh, these sums have 0.71 states per eV and atom at the Fermi level.", "The resistivity times λ is 17.7 × 10⁻¹⁶ Ω m² in the ab plane and 37.4 along c, with a harmonic mean of 21.5.", "The remaining notes are on the crystal's structure and ground state.", "Started from a learned potential's guess instead, DFT relaxes the crystal into another form, with space group P4/mmm and 23.82 Å³ per atom, which is 13 meV per atom lower, and which the energy above the hull doesn't count."]}, "run_times": {"this_property": ["r²SCAN single point with band energies, 2 runs (6 atoms, 324 k-points): 17 s (bands at 60 k-points) and 17 s (bands at 140 k-points) on 4 vCPUs (AMD EPYC).", "r²SCAN single point with band energies, 5 runs (6 atoms, 324 k-points): from 9 s (bands at 355 k-points) to 12 s (bands at 320 k-points) on 16 vCPUs (AMD EPYC), summing to 49 s.", "BoltzTraP2, band interpolation and Boltzmann transport, 4 runs (6 atoms, 6 bands): from 7 s (60 irreducible k-points) to 12 s (889 irreducible k-points) on 4 vCPUs (AMD EPYC), summing to 34 s.", "Together these used 18 vCPU-minutes."]}}